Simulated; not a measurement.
{"formula": "Ac2NiRhO6", "space_group": "P2_1/c", "property": "band gap", "method": {"name": "HSE06, without phonons or spin–orbit coupling", "program": "dft", "known_error": "In our tests on 44 magnetic insulators of 3d metals, HSE06 missed the measured gap, mostly an edge of absorption, by 0.7 eV on average, and was usually too wide."}, "notes": ["Whether the gap is direct is judged in the zone of the magnetic cell, which is twice as large as the crystal's primitive cell and folds its bands.", "Spin–orbit coupling, which is left out, may change this gap.", "An atomic sphere holds only a third to three quarters of a 4d or 5d ion's spin.", "The remaining notes are on the crystal's structure and ground state.", "The magnetic orders were compared without spin–orbit coupling, which is strong on Rh, and can change which is lowest.", "r²SCAN+U can choose the wrong magnetic order, or give one to a crystal that really has none."], "caution": "Some of these results are doubtful; see the notes after them.", "structure": {"cell": {"a": 5.721, "b": 5.636, "c": 9.81, "beta": 126.02}, "sites": [["Ni", "2a", 0, 0, 0], ["Rh", "2d", 0.5, 0, 0.5], ["Ac", "4e", 0.2529, 0.02, 0.7492], ["O", "4e", 0.1926, 0.0028, 0.2537], ["O", "4e", 0.2626, 0.7262, 0.036], ["O", "4e", 0.3078, 0.2322, 0.0304]], "relaxed_in": "r²SCAN+U (U = 2.4 eV on Ni)", "starting_structure": "a calculated one from the Alexandria database"}, "values": {"band_gap_eV": 1.58, "gap_type": "indirect", "least_direct_gap_eV": 1.67, "band_gap_with_spin_orbit_eV": null, "sizes_of_the_largest_moments_within_atomic_spheres_μB": {"Ni": 1.68, "Rh": 0.57}}, "ground_state": {"method": "r²SCAN+U", "program": "dft", "energy_above_hull_meV_per_atom": 0, "band_gap_eV": 0.26, "band_gap_with_spin_orbit_eV": 0.2, "magnetic_order": "antiferromagnetic"}, "notes_on_the_results": {"notes": ["HSE06 can hold up moments and open a false gap in a compound of a 4d or 5d metal that is really a metal, as many ruthenates and molybdates are.", "HSE06 with spin–orbit coupling isn't set up here for magnets. The change that the coupling makes in r²SCAN+U would leave a gap of 1.52 eV, but what it does to this partly filled shell there needn't hold in HSE06.", "The remaining notes are on the crystal's structure and ground state.", "In its magnetic order, a distortion shifts atoms by up to 0.01 Å, which is averaged out in the structure that is given.", "The ground state's band edges weren't searched for again with spin–orbit coupling, so its gap with that may be too wide."]}, "run_times": {"this_property": ["HSE06 single point with band energies, 2 runs (40 atoms, 12 k-points, spin-polarised): 5.0 min (bands at 3 k-points) and 8.2 min (bands at 11 k-points) on 32 vCPUs (Intel Xeon)."]}}